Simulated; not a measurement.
{"formula": "Fr2USe3", "space_group": "Cmcm", "property": "band gap", "method": {"name": "HSE06, without phonons or spin–orbit coupling", "program": "dft", "known_error": "We have no test on such magnets, and in our tests on four magnetic dioxides of actinides HSE06 missed the measured gap by 0.3 eV on average."}, "notes": ["Spin–orbit coupling, which is left out, splits a partly filled f shell, and may change this gap markedly.", "Coordinates of k are in the reciprocal axes of the conventional cell.", "The remaining notes are on the crystal's structure and ground state.", "Nearly all the compounds of Fr from which the hull is built are copies of like elements' compounds, so a missing competing phase is likelier than usual.", "A partly filled 5f shell has several states in r²SCAN, and a calculation can end in one that is up to 0.1 eV per atom above the lowest, with another gap and another ranking of the magnetic orders.", "The ground state's moments on uranium are the spins alone, without the orbital moments that spin–orbit coupling brings. The real moments on uranium, and their order, may be quite different, or they may vanish.", "r²SCAN puts the filled 5f levels of uranium too high and the empty ones too low, so the real gap may be much wider than r²SCAN's.", "r²SCAN+rVV10 can choose the wrong magnetic order, or give one to a crystal that really has none."], "values": {"band_gap_eV": 2.51, "gap_type": "indirect", "valence_top_at": "zone-boundary point k = (1, 0, 0)", "conduction_bottom_at": "zone-boundary point k = (1, 0, 0.5)", "least_direct_gap_eV": 2.66, "least_direct_gap_at": "zone-boundary point k = (0.5, 0.5, 0.5)", "band_gap_with_spin_orbit_eV": null}, "structure": {"cell": {"a": 13.442, "b": 9.796, "c": 7.606}, "sites": [["Fr", "8g", 0.1542, 0.1616, 0.25], ["U", "4c", 0, 0.5825, 0.25], ["Se", "4c", 0, 0.8528, 0.25], ["Se", "8e", 0.3601, 0, 0]], "relaxed_in": "r²SCAN+rVV10", "starting_structure": "a guess, made by putting other elements into another crystal's structure, with its cell estimated from like compounds, by learned potentials and a fit to DFT's volumes"}, "ground_state": {"method": "r²SCAN+rVV10", "program": "dft", "energy_above_hull_meV_per_atom": 0, "band_gap_eV": 0.79, "band_gap_with_spin_orbit_eV": 0.67, "magnetic_order": "antiferromagnetic"}, "notes_on_the_results": {"notes": ["HSE06 with spin–orbit coupling isn't set up here for magnets. The change that the coupling makes in r²SCAN+rVV10 would leave a gap of 2.39 eV, but what it does to this partly filled shell there needn't hold in HSE06."]}, "run_times": {"this_property": ["HSE06 single point with band energies, 2 runs (12 atoms, 8 k-points, bands at 4 k-points, spin-polarised): 5.4 to 9.9 min each on 32 vCPUs (Intel Xeon).", "PBEsol+U single point, 2 runs (12 atoms, 8 k-points, spin-polarised): 39 to 49 s each on 4 vCPUs (Intel Xeon).", "PBEsol+U search for the lowest filling of the orbitals (12 atoms, 8 k-points, spin-polarised, light settings): 5.2 min on 4 vCPUs (Intel Xeon).", "Together these used 8.6 vCPU-hours."]}}